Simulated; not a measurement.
{"material": "amorphous Si₀.₇La₀.₃O₁.₈₅ on GaN", "family": "amorphous insulators on GaN and silicon carbide", "design": {"channel": "GaN", "host": "Si", "guest": "La", "share": 0.3, "nitrogen": 0}, "what": "one periodic stack of amorphous Si₀.₇La₀.₃O₁.₈₅ and GaN(0001), with two interfaces", "formula": "Ga120La12H18N120O83Si28", "method": "Quenched from the melt with the learned potential PET-MAD, and partly relaxed in r²SCAN with the channel's inner planes held. The barriers use this stack's line-up, HSE06 edges for the channel, and dielectric-dependent PBE0 edges for the vibrating glass. The channel is two mirrored halves, whose backs are capped with hydrogen and face each other across a gap.", "check_against_measurements": {"summary": "Barriers for holes were compared with 18 photoemission values from three groups, mostly of simple oxides on GaN. A change of insulator within one group's values was 0.63 eV off, against 1.03 eV for predicting no change, but among the metal oxides alone it was hardly better than predicting no change. Barriers for electrons failed the same check (1.6 eV off, no better than no change), and oxynitrides, the interface's own dipole and the other properties are unchecked.", "properties": {"barrier for holes": {"bar": "missed, with an error in a change of 0.63 eV, where 0.5 was allowed and predicting no change gives 1.03", "least_change_taken_as_resolved": "0.65 eV"}}, "failed": {"barrier for electrons": "an error in a change of 1.63 eV, against a bar of 0.50 and 1.60 for predicting no change"}}, "known_limit": "Against 12 measured cases on GaN and SiC, ten of this method's conduction edges were within about 0.8 eV, as often high as low. MgO's was about 3 eV too low, and that of an oxide of Al and Ti 1.5 eV too high. So a change in the barrier for electrons between insulators was no better than predicting none.", "caveats": ["By our own rule, a cell is partly crystallised if its cations' strongest Bragg peak is over half a perfect crystal's. Glassy ones have 0.15 to 0.4 of it, and some lie between.", "The hybrid's gaps of these glasses can miss those of real films by about 2 eV either way. Silica's is 9.9 eV against a measured 8.9 (Afanas'ev and Stesmans, 2000), and MgO's barriers on GaN are 2.3 eV for holes and 0.1 for electrons, against a measured 1.2 and 2.8 (Supardan and colleagues, 2019)."], "against_photoemission": "This very pair wasn't compared. In the check's SiO₂ on GaN, the barrier for holes is within 0.1 eV of the median of 2 series of measurements (whose values span 1.2 eV). This design may miss by another amount.", "quench_ps": 13.8, "partly_crystallised": false, "strongest_bragg_peak_of_the_cations": 0.153, "barriers_ev": {"electrons": 3.69, "holes": 1.055}, "r2scan_gap_at_one_k_point_ev": 1.958, "largest_force_left_ev_angstrom": 0.035, "structure_from_learned_potential": {"lattice_angstrom": [[9.567, 5.524, 0.0], [-9.567, 5.524, 0.0], [0.0, 0.0, 47.682]], "sites_fractional": [["Ga", 0.0051, 0.5028, 0.5901], ["Ga", 0.1671, 0.8384, 0.5905], ["Ga", 0.0, 0.9962, 0.5889], ["Ga", 0.1689, 0.3309, 0.5834], ["Ga", 0.3349, 0.6693, 0.5896], ["Ga", 0.3324, 0.1721, 0.5886], ["Ga", 0.505, 0.4996, 0.5909], ["Ga", 0.6654, 0.8326, 0.5883], ["Ga", 0.4977, 0.9982, 0.5878], ["Ga", 0.6687, 0.3358, 0.5875], ["Ga", 0.8388, 0.6655, 0.5873], ["Ga", 0.8324, 0.1642, 0.5819], ["N", 0.1693, 0.6715, 0.5764], ["N", 0.3338, 0.0055, 0.5758], ["N", 0.1621, 0.163, 0.5737], ["N", 0.336, 0.5001, 0.5769], ["N", 0.4996, 0.8325, 0.5736], ["N", 0.5013, 0.335, 0.5747], ["N", 0.6695, 0.6665, 0.5759], ["N", 0.8348, 0.9986, 0.5751], ["N", 0.6667, 0.1668, 0.5751], ["N", 0.8388, 0.4973, 0.5744], ["N", 0.0018, 0.8339, 0.5742], ["N", 0.0009, 0.3322, 0.5749], ["Ga", 0.1674, 0.6684, 0.5349], ["Ga", 0.3326, 0.0004, 0.5345], ["Ga", 0.1661, 0.1647, 0.5331], ["Ga", 0.3359, 0.502, 0.5342], ["Ga", 0.4998, 0.8331, 0.5337], ["Ga", 0.4997, 0.3338, 0.5341], ["Ga", 0.6671, 0.6663, 0.5345], ["Ga", 0.8336, 0.9978, 0.5334], ["Ga", 0.6647, 0.1665, 0.5332], ["Ga", 0.8345, 0.4998, 0.5338], ["Ga", 0.0008, 0.8332, 0.5339], ["Ga", 0.0006, 0.3349, 0.5328], ["N", 0.0, 0.5, 0.5205], ["N", 0.1667, 0.8333, 0.5205], ["N", 0.0, 0.0, 0.5205], ["N", 0.1667, 0.3333, 0.5205], ["N", 0.3333, 0.6667, 0.5205], ["N", 0.3333, 0.1667, 0.5205], ["N", 0.5, 0.5, 0.5205], ["N", 0.6667, 0.8333, 0.5205], ["N", 0.5, 0.0, 0.5205], ["N", 0.6667, 0.3333, 0.5205], ["N", 0.8333, 0.6667, 0.5205], ["N", 0.8333, 0.1667, 0.5205], ["Ga", 0.0, 0.5, 0.4795], ["Ga", 0.1667, 0.8333, 0.4795], ["Ga", 0.0, 0.0, 0.4795], ["Ga", 0.1667, 0.3333, 0.4795], ["Ga", 0.3333, 0.6667, 0.4795], ["Ga", 0.3333, 0.1667, 0.4795], ["Ga", 0.5, 0.5, 0.4795], ["Ga", 0.6667, 0.8333, 0.4795], ["Ga", 0.5, 0.0, 0.4795], ["Ga", 0.6667, 0.3333, 0.4795], ["Ga", 0.8333, 0.6667, 0.4795], ["Ga", 0.8333, 0.1667, 0.4795], ["N", 0.1667, 0.6667, 0.4661], ["N", 0.3333, 1.0, 0.4661], ["N", 0.1667, 0.1667, 0.4661], ["N", 0.3333, 0.5, 0.4661], ["N", 0.5, 0.8333, 0.4661], ["N", 0.5, 0.3333, 0.4661], ["N", 0.6667, 0.6667, 0.4661], ["N", 0.8333, 1.0, 0.4661], ["N", 0.6667, 0.1667, 0.4661], ["N", 0.8333, 0.5, 0.4661], ["N", 0.0, 0.8333, 0.4661], ["N", 1.0, 0.3333, 0.4661], ["Ga", 0.1667, 0.6667, 0.425], ["Ga", 0.3333, 1.0, 0.425], ["Ga", 0.1667, 0.1667, 0.425], ["Ga", 0.3333, 0.5, 0.425], ["Ga", 0.5, 0.8333, 0.425], ["Ga", 0.5, 0.3333, 0.425], ["Ga", 0.6667, 0.6667, 0.425], ["Ga", 0.8333, 1.0, 0.425], ["Ga", 0.6667, 0.1667, 0.425], ["Ga", 0.8333, 0.5, 0.425], ["Ga", 0.0, 0.8333, 0.425], ["Ga", 1.0, 0.3333, 0.425], ["N", 0.0, 0.5, 0.4116], ["N", 0.1667, 0.8333, 0.4116], ["N", 0.0, 0.0, 0.4116], ["N", 0.1667, 0.3333, 0.4116], ["N", 0.3333, 0.6667, 0.4116], ["N", 0.3333, 0.1667, 0.4116], ["N", 0.5, 0.5, 0.4116], ["N", 0.6667, 0.8333, 0.4116], ["N", 0.5, 0.0, 0.4116], ["N", 0.6667, 0.3333, 0.4116], ["N", 0.8333, 0.6667, 0.4116], ["N", 0.8333, 0.1667, 0.4116], ["Ga", 0.0, 0.5, 0.3706], ["Ga", 0.1667, 0.8333, 0.3706], ["Ga", 0.0, 0.0, 0.3706], ["Ga", 0.1667, 0.3333, 0.3706], ["Ga", 0.3333, 0.6667, 0.3706], ["Ga", 0.3333, 0.1667, 0.3706], ["Ga", 0.5, 0.5, 0.3706], ["Ga", 0.6667, 0.8333, 0.3706], ["Ga", 0.5, 0.0, 0.3706], ["Ga", 0.6667, 0.3333, 0.3706], ["Ga", 0.8333, 0.6667, 0.3706], ["Ga", 0.8333, 0.1667, 0.3706], ["N", 0.1667, 0.6667, 0.3571], ["N", 0.3333, 1.0, 0.3571], ["N", 0.1667, 0.1667, 0.3571], ["N", 0.3333, 0.5, 0.3571], ["N", 0.5, 0.8333, 0.3571], ["N", 0.5, 0.3333, 0.3571], ["N", 0.6667, 0.6667, 0.3571], ["N", 0.8333, 1.0, 0.3571], ["N", 0.6667, 0.1667, 0.3571], ["N", 0.8333, 0.5, 0.3571], ["N", 0.0, 0.8333, 0.3571], ["N", 1.0, 0.3333, 0.3571], ["H", 0.3333, 1.0, 0.3357], ["H", 0.1667, 0.1667, 0.3357], ["H", 0.3333, 0.5, 0.3357], ["H", 0.5, 0.8333, 0.3357], ["H", 0.6667, 0.6667, 0.3357], ["H", 0.6667, 0.1667, 0.3357], ["H", 0.8333, 0.5, 0.3357], ["H", 0.0, 0.8333, 0.3357], ["H", 1.0, 0.3333, 0.3357], ["Ga", 0.9977, 0.4989, 0.9996], ["Ga", 0.164, 0.835, 0.0002], ["Ga", 0.9969, 0.9978, 0.9971], ["Ga", 0.1625, 0.3306, 0.0005], ["Ga", 0.3372, 0.6636, 0.999], ["Ga", 0.3289, 0.1648, 0.0027], ["Ga", 0.4992, 0.4954, 0.0017], ["Ga", 0.6649, 0.8421, 0.0015], ["Ga", 0.4882, 0.9925, 0.9985], ["Ga", 0.663, 0.325, 0.0001], ["Ga", 0.83, 0.6666, 0.0004], ["Ga", 0.8315, 0.1653, 0.0018], ["N", 0.1675, 0.6654, 0.0114], ["N", 0.3295, 0.9985, 0.0144], ["N", 0.1595, 0.1628, 0.0132], ["N", 0.3322, 0.495, 0.0132], ["N", 0.494, 0.8324, 0.0143], ["N", 0.501, 0.3321, 0.015], ["N", 0.6626, 0.6692, 0.0125], ["N", 0.8357, 0.001, 0.0137], ["N", 0.6593, 0.1572, 0.0129], ["N", 0.8294, 0.4971, 0.0124], ["N", 0.9959, 0.8322, 0.0129], ["N", 0.9972, 0.3344, 0.0146], ["Ga", 0.1672, 0.6665, 0.0536], ["Ga", 0.3336, 0.9996, 0.0548], ["Ga", 0.1648, 0.1657, 0.0543], ["Ga", 0.333, 0.4994, 0.0544], ["Ga", 0.4988, 0.8336, 0.0546], ["Ga", 0.5005, 0.3332, 0.0552], ["Ga", 0.6662, 0.6672, 0.0544], ["Ga", 0.8347, 0.0004, 0.0545], ["Ga", 0.665, 0.1647, 0.0542], ["Ga", 0.8329, 0.4993, 0.0541], ["Ga", 0.9999, 0.8341, 0.0541], ["Ga", 0.9999, 0.3338, 0.0549], ["N", 0.0, 0.5, 0.0679], ["N", 0.1667, 0.8333, 0.0679], ["N", 0.0, 0.0, 0.0679], ["N", 0.1667, 0.3333, 0.0679], ["N", 0.3333, 0.6667, 0.0679], ["N", 0.3333, 0.1667, 0.0679], ["N", 0.5, 0.5, 0.0679], ["N", 0.6667, 0.8333, 0.0679], ["N", 0.5, 0.0, 0.0679], ["N", 0.6667, 0.3333, 0.0679], ["N", 0.8333, 0.6667, 0.0679], ["N", 0.8333, 0.1667, 0.0679], ["Ga", 0.0, 0.5, 0.1089], ["Ga", 0.1667, 0.8333, 0.1089], ["Ga", 0.0, 0.0, 0.1089], ["Ga", 0.1667, 0.3333, 0.1089], ["Ga", 0.3333, 0.6667, 0.1089], ["Ga", 0.3333, 0.1667, 0.1089], ["Ga", 0.5, 0.5, 0.1089], ["Ga", 0.6667, 0.8333, 0.1089], ["Ga", 0.5, 0.0, 0.1089], ["Ga", 0.6667, 0.3333, 0.1089], ["Ga", 0.8333, 0.6667, 0.1089], ["Ga", 0.8333, 0.1667, 0.1089], ["N", 0.1667, 0.6667, 0.1224], ["N", 0.3333, 1.0, 0.1224], ["N", 0.1667, 0.1667, 0.1224], ["N", 0.3333, 0.5, 0.1224], ["N", 0.5, 0.8333, 0.1224], ["N", 0.5, 0.3333, 0.1224], ["N", 0.6667, 0.6667, 0.1224], ["N", 0.8333, 1.0, 0.1224], ["N", 0.6667, 0.1667, 0.1224], ["N", 0.8333, 0.5, 0.1224], ["N", 0.0, 0.8333, 0.1224], ["N", 1.0, 0.3333, 0.1224], ["Ga", 0.1667, 0.6667, 0.1634], ["Ga", 0.3333, 1.0, 0.1634], ["Ga", 0.1667, 0.1667, 0.1634], ["Ga", 0.3333, 0.5, 0.1634], ["Ga", 0.5, 0.8333, 0.1634], ["Ga", 0.5, 0.3333, 0.1634], ["Ga", 0.6667, 0.6667, 0.1634], ["Ga", 0.8333, 1.0, 0.1634], ["Ga", 0.6667, 0.1667, 0.1634], ["Ga", 0.8333, 0.5, 0.1634], ["Ga", 0.0, 0.8333, 0.1634], ["Ga", 1.0, 0.3333, 0.1634], ["N", 0.0, 0.5, 0.1768], ["N", 0.1667, 0.8333, 0.1768], ["N", 0.0, 0.0, 0.1768], ["N", 0.1667, 0.3333, 0.1768], ["N", 0.3333, 0.6667, 0.1768], ["N", 0.3333, 0.1667, 0.1768], ["N", 0.5, 0.5, 0.1768], ["N", 0.6667, 0.8333, 0.1768], ["N", 0.5, 0.0, 0.1768], ["N", 0.6667, 0.3333, 0.1768], ["N", 0.8333, 0.6667, 0.1768], ["N", 0.8333, 0.1667, 0.1768], ["Ga", 0.0, 0.5, 0.2179], ["Ga", 0.1667, 0.8333, 0.2179], ["Ga", 0.0, 0.0, 0.2179], ["Ga", 0.1667, 0.3333, 0.2179], ["Ga", 0.3333, 0.6667, 0.2179], ["Ga", 0.3333, 0.1667, 0.2179], ["Ga", 0.5, 0.5, 0.2179], ["Ga", 0.6667, 0.8333, 0.2179], ["Ga", 0.5, 0.0, 0.2179], ["Ga", 0.6667, 0.3333, 0.2179], ["Ga", 0.8333, 0.6667, 0.2179], ["Ga", 0.8333, 0.1667, 0.2179], ["N", 0.1667, 0.6667, 0.2313], ["N", 0.3333, 1.0, 0.2313], ["N", 0.1667, 0.1667, 0.2313], ["N", 0.3333, 0.5, 0.2313], ["N", 0.5, 0.8333, 0.2313], ["N", 0.5, 0.3333, 0.2313], ["N", 0.6667, 0.6667, 0.2313], ["N", 0.8333, 1.0, 0.2313], ["N", 0.6667, 0.1667, 0.2313], ["N", 0.8333, 0.5, 0.2313], ["N", 0.0, 0.8333, 0.2313], ["N", 1.0, 0.3333, 0.2313], ["H", 0.3333, 1.0, 0.2527], ["H", 0.1667, 0.1667, 0.2527], ["H", 0.3333, 0.5, 0.2527], ["H", 0.5, 0.8333, 0.2527], ["H", 0.6667, 0.6667, 0.2527], ["H", 0.6667, 0.1667, 0.2527], ["H", 0.8333, 0.5, 0.2527], ["H", 0.0, 0.8333, 0.2527], ["H", 1.0, 0.3333, 0.2527], ["O", 0.0628, 0.4816, 0.6248], ["O", 0.3489, 0.8634, 0.7502], ["O", 0.3681, 0.7726, 0.8054], ["Si", 0.0525, 0.4788, 0.6584], ["O", 0.4679, 0.2886, 0.9181], ["O", 0.2289, 0.7414, 0.9252], ["Si", 0.6071, 0.4212, 0.6449], ["Si", 0.991, 0.988, 0.9257], ["O", 0.9269, 0.1952, 0.7182], ["Si", 0.6441, 0.9186, 0.6915], ["Si", 0.4737, 0.7187, 0.7954], ["O", 0.5401, 0.4639, 0.9616], ["La", 0.9695, 0.6345, 0.9201], ["La", 0.1067, 0.3343, 0.7453], ["O", 0.6452, 0.5466, 0.8268], ["O", 0.4449, 0.8227, 0.856], ["O", 0.6023, 0.7798, 0.8195], ["Si", 0.9114, 0.4145, 0.7969], ["Si", 0.9294, 0.574, 0.7441], ["Si", 0.8669, 0.0003, 0.8734], ["O", 0.3699, 0.6791, 0.7218], ["O", 0.288, 0.9238, 0.8351], ["O", 0.5134, 0.1227, 0.7727], ["La", 0.6101, 0.4526, 0.8684], ["O", 0.9333, 0.9311, 0.8541], ["Si", 0.6437, 0.5437, 0.7436], ["O", 0.9775, 0.3032, 0.918], ["O", 0.978, 0.8081, 0.6688], ["O", 0.6543, 0.8535, 0.6258], ["O", 0.5789, 0.1544, 0.8961], ["O", 0.7281, 0.5356, 0.6666], ["Si", 0.4304, 0.1481, 0.8992], ["O", 0.9537, 0.3199, 0.6684], ["La", 0.1474, 0.9378, 0.8657], ["O", 0.5579, 0.0317, 0.8197], ["O", 0.2401, 0.0138, 0.7731], ["O", 0.7547, 0.2791, 0.7986], ["O", 0.3792, 0.6925, 0.6271], ["O", 0.547, 0.8046, 0.7666], ["O", 0.1696, 0.8715, 0.6283], ["O", 0.9865, 0.5809, 0.668], ["O", 0.136, 0.3441, 0.9629], ["O", 0.706, 0.9414, 0.8645], ["O", 0.9758, 0.9922, 0.9589], ["O", 0.5503, 0.4037, 0.7619], ["Si", 0.5335, 0.7668, 0.9456], ["Si", 0.846, 0.2163, 0.6923], ["La", 0.3085, 0.6391, 0.8918], ["O", 0.7538, 0.0629, 0.677], ["O", 0.9749, 0.9419, 0.779], ["O", 0.8157, 0.6595, 0.9617], ["Si", 0.5779, 0.7926, 0.8536], ["O", 0.3428, 0.1933, 0.9652], ["La", 0.8972, 0.8778, 0.7278], ["O", 0.7402, 0.2687, 0.701], ["O", 0.1644, 0.8593, 0.9622], ["O", 0.3192, 0.0021, 0.9154], ["O", 0.7698, 0.5111, 0.7313], ["O", 0.3974, 0.5557, 0.7909], ["O", 0.2055, 0.0652, 0.6658], ["O", 0.7301, 0.6925, 0.759], ["Si", 0.5102, 0.8452, 0.636], ["Si", 0.6748, 0.5907, 0.9427], ["O", 0.8852, 0.6532, 0.6232], ["O", 0.8451, 0.5195, 0.8728], ["Si", 0.1268, 0.0684, 0.7687], ["O", 0.7166, 0.537, 0.9157], ["O", 0.5467, 0.5178, 0.7161], ["O", 0.5398, 0.5057, 0.6293], ["O", 0.0042, 0.9869, 0.6269], ["La", 0.4223, 0.3664, 0.8011], ["O", 0.6227, 0.2826, 0.9618], ["Si", 0.307, 0.2303, 0.6566], ["O", 0.5318, 0.6523, 0.8706], ["Si", 0.4902, 0.2971, 0.9516], ["O", 0.9078, 0.5414, 0.778], ["O", 0.0156, 0.8663, 0.9123], ["O", 0.4414, 0.9631, 0.9595], ["Si", 0.5893, 0.1766, 0.8041], ["O", 0.5282, 0.2559, 0.8219], ["O", 0.4811, 0.2962, 0.6647], ["La", 0.1842, 0.7239, 0.7056], ["O", 0.3059, 0.2342, 0.6226], ["O", 0.097, 0.0897, 0.736], ["O", 0.0301, 0.5215, 0.7304], ["O", 0.9856, 0.726, 0.8361], ["O", 0.376, 0.0761, 0.7243], ["Si", 0.0742, 0.2605, 0.8973], ["O", 0.8497, 0.1977, 0.9633], ["Si", 0.4651, 0.8193, 0.7401], ["Si", 0.9776, 0.5914, 0.8514], ["O", 0.9865, 0.4748, 0.9597], ["O", 0.2754, 0.3385, 0.6724], ["O", 0.1052, 0.1436, 0.9124], ["O", 0.6528, 0.8931, 0.9646], ["O", 0.1972, 0.5562, 0.6762], ["O", 0.2089, 0.4006, 0.8883], ["O", 0.9682, 0.4799, 0.8279], ["Si", 0.9942, 0.3333, 0.9518], ["O", 0.9595, 0.171, 0.8725], ["O", 0.5055, 0.8357, 0.6706], ["O", 0.6999, 0.8138, 0.6982], ["O", 0.669, 0.3477, 0.6254], ["O", 0.5776, 0.9447, 0.7202], ["O", 0.3568, 0.1639, 0.8719], ["Si", 0.0898, 0.9353, 0.6462], ["O", 0.6086, 0.6833, 0.934], ["O", 0.8484, 0.9682, 0.9083], ["O", 0.0098, 0.3676, 0.7818], ["O", 0.5102, 0.8352, 0.9177], ["O", 0.1092, 0.6527, 0.8737], ["O", 0.1906, 0.2232, 0.7821], ["La", 0.4293, 0.5721, 0.6811], ["Si", 0.3685, 0.0211, 0.7555], ["Si", 0.2933, 0.8912, 0.9413], ["O", 0.4959, 0.976, 0.6256], ["La", 0.5618, 0.2836, 0.7135], ["O", 0.0084, 0.7386, 0.7342], ["Si", 0.41, 0.8955, 0.8286], ["La", 0.6785, 0.0707, 0.925], ["O", 0.3938, 0.6611, 0.9625], ["Si", 0.89, 0.6439, 0.6563], ["La", 0.8252, 0.7486, 0.8086]]}, "structure_after_r2scan": {"lattice_angstrom": [[9.567, 5.524, 0.0], [-9.567, 5.524, 0.0], [0.0, 0.0, 47.682]], "sites_fractional": [["Ga", 0.0077, 0.5059, 0.5908], ["Ga", 0.1683, 0.8412, 0.5906], ["Ga", 0.0012, 0.9982, 0.5888], ["Ga", 0.1716, 0.3324, 0.585], ["Ga", 0.3371, 0.6715, 0.5901], ["Ga", 0.3336, 0.1749, 0.589], ["Ga", 0.5066, 0.5014, 0.5911], ["Ga", 0.6674, 0.8345, 0.5882], ["Ga", 0.4992, 0.0003, 0.588], ["Ga", 0.6706, 0.3381, 0.588], ["Ga", 0.8404, 0.6672, 0.5875], ["Ga", 0.8341, 0.1661, 0.5825], ["N", 0.1716, 0.6743, 0.5765], ["N", 0.3357, 0.0082, 0.5758], ["N", 0.1639, 0.165, 0.5737], ["N", 0.3378, 0.502, 0.577], ["N", 0.5014, 0.8348, 0.5735], ["N", 0.5031, 0.3369, 0.5748], ["N", 0.6712, 0.6683, 0.5759], ["N", 0.8363, 0.0008, 0.5748], ["N", 0.6685, 0.169, 0.5752], ["N", 0.8408, 0.4991, 0.5746], ["N", 0.0029, 0.8357, 0.5741], ["N", 0.0035, 0.3344, 0.5754], ["Ga", 0.1678, 0.6689, 0.5352], ["Ga", 0.3329, 0.0009, 0.5348], ["Ga", 0.1662, 0.1653, 0.5334], ["Ga", 0.3358, 0.502, 0.5346], ["Ga", 0.4999, 0.8333, 0.5338], ["Ga", 0.5, 0.3339, 0.5343], ["Ga", 0.6673, 0.6665, 0.5347], ["Ga", 0.8338, 0.9982, 0.5335], ["Ga", 0.6649, 0.1668, 0.5336], ["Ga", 0.8348, 0.5, 0.5341], ["Ga", 0.0009, 0.8335, 0.534], ["Ga", 0.0012, 0.3353, 0.5334], ["N", 0.0, 0.5, 0.5205], ["N", 0.1667, 0.8333, 0.5205], ["N", 0.0, 0.0, 0.5205], ["N", 0.1667, 0.3333, 0.5205], ["N", 0.3333, 0.6667, 0.5205], ["N", 0.3333, 0.1667, 0.5205], ["N", 0.5, 0.5, 0.5205], ["N", 0.6667, 0.8333, 0.5205], ["N", 0.5, 0.0, 0.5205], ["N", 0.6667, 0.3333, 0.5205], ["N", 0.8333, 0.6667, 0.5205], ["N", 0.8333, 0.1667, 0.5205], ["Ga", 0.0, 0.5, 0.4795], ["Ga", 0.1667, 0.8333, 0.4795], ["Ga", 0.0, 0.0, 0.4795], ["Ga", 0.1667, 0.3333, 0.4795], ["Ga", 0.3333, 0.6667, 0.4795], ["Ga", 0.3333, 0.1667, 0.4795], ["Ga", 0.5, 0.5, 0.4795], ["Ga", 0.6667, 0.8333, 0.4795], ["Ga", 0.5, 0.0, 0.4795], ["Ga", 0.6667, 0.3333, 0.4795], ["Ga", 0.8333, 0.6667, 0.4795], ["Ga", 0.8333, 0.1667, 0.4795], ["N", 0.1667, 0.6667, 0.4661], ["N", 0.3333, 1.0, 0.4661], ["N", 0.1667, 0.1667, 0.4661], ["N", 0.3333, 0.5, 0.4661], ["N", 0.5, 0.8333, 0.4661], ["N", 0.5, 0.3333, 0.4661], ["N", 0.6667, 0.6667, 0.4661], ["N", 0.8333, 1.0, 0.4661], ["N", 0.6667, 0.1667, 0.4661], ["N", 0.8333, 0.5, 0.4661], ["N", 0.0, 0.8333, 0.4661], ["N", 1.0, 0.3333, 0.4661], ["Ga", 0.1667, 0.6667, 0.425], ["Ga", 0.3333, 1.0, 0.425], ["Ga", 0.1667, 0.1667, 0.425], ["Ga", 0.3333, 0.5, 0.425], ["Ga", 0.5, 0.8333, 0.425], ["Ga", 0.5, 0.3333, 0.425], ["Ga", 0.6667, 0.6667, 0.425], ["Ga", 0.8333, 1.0, 0.425], ["Ga", 0.6667, 0.1667, 0.425], ["Ga", 0.8333, 0.5, 0.425], ["Ga", 0.0, 0.8333, 0.425], ["Ga", 1.0, 0.3333, 0.425], ["N", 0.0, 0.5, 0.4116], ["N", 0.1667, 0.8333, 0.4116], ["N", 0.0, 0.0, 0.4116], ["N", 0.1667, 0.3333, 0.4116], ["N", 0.3333, 0.6667, 0.4116], ["N", 0.3333, 0.1667, 0.4116], ["N", 0.5, 0.5, 0.4116], ["N", 0.6667, 0.8333, 0.4116], ["N", 0.5, 0.0, 0.4116], ["N", 0.6667, 0.3333, 0.4116], ["N", 0.8333, 0.6667, 0.4116], ["N", 0.8333, 0.1667, 0.4116], ["Ga", 0.0, 0.5, 0.3706], ["Ga", 0.1667, 0.8333, 0.3706], ["Ga", 0.0, 0.0, 0.3706], ["Ga", 0.1667, 0.3333, 0.3706], ["Ga", 0.3333, 0.6667, 0.3706], ["Ga", 0.3333, 0.1667, 0.3706], ["Ga", 0.5, 0.5, 0.3706], ["Ga", 0.6667, 0.8333, 0.3706], ["Ga", 0.5, 0.0, 0.3706], ["Ga", 0.6667, 0.3333, 0.3706], ["Ga", 0.8333, 0.6667, 0.3706], ["Ga", 0.8333, 0.1667, 0.3706], ["N", 0.1667, 0.6667, 0.3571], ["N", 0.3333, 1.0, 0.3571], ["N", 0.1667, 0.1667, 0.3571], ["N", 0.3333, 0.5, 0.3571], ["N", 0.5, 0.8333, 0.3571], ["N", 0.5, 0.3333, 0.3571], ["N", 0.6667, 0.6667, 0.3571], ["N", 0.8333, 1.0, 0.3571], ["N", 0.6667, 0.1667, 0.3571], ["N", 0.8333, 0.5, 0.3571], ["N", 0.0, 0.8333, 0.3571], ["N", 1.0, 0.3333, 0.3571], ["H", 0.3333, 1.0, 0.3357], ["H", 0.1667, 0.1667, 0.3357], ["H", 0.3333, 0.5, 0.3357], ["H", 0.5, 0.8333, 0.3357], ["H", 0.6667, 0.6667, 0.3357], ["H", 0.6667, 0.1667, 0.3357], ["H", 0.8333, 0.5, 0.3357], ["H", 0.0, 0.8333, 0.3357], ["H", 1.0, 0.3333, 0.3357], ["Ga", 0.9982, 0.4983, 0.9995], ["Ga", 0.1644, 0.8348, 0.0002], ["Ga", 0.997, 0.9974, 0.997], ["Ga", 0.1624, 0.33, 0.0005], ["Ga", 0.3392, 0.6638, 0.9989], ["Ga", 0.3288, 0.1647, 0.0027], ["Ga", 0.4993, 0.4957, 0.001], ["Ga", 0.6657, 0.8421, 0.0013], ["Ga", 0.4883, 0.9919, 0.9987], ["Ga", 0.6621, 0.3242, 0.9998], ["Ga", 0.8302, 0.6658, 0.9998], ["Ga", 0.8313, 0.1648, 0.0016], ["N", 0.1686, 0.6651, 0.0114], ["N", 0.3297, 0.9987, 0.0145], ["N", 0.1594, 0.1622, 0.0133], ["N", 0.3324, 0.4945, 0.0132], ["N", 0.4952, 0.8326, 0.0145], ["N", 0.5011, 0.3329, 0.0149], ["N", 0.6631, 0.6688, 0.0123], ["N", 0.8363, 0.0012, 0.0137], ["N", 0.6596, 0.1574, 0.013], ["N", 0.8296, 0.4965, 0.0123], ["N", 0.9956, 0.8314, 0.0129], ["N", 0.997, 0.3339, 0.0146], ["Ga", 0.1674, 0.6664, 0.0535], ["Ga", 0.3336, 0.9997, 0.0548], ["Ga", 0.1646, 0.1656, 0.0542], ["Ga", 0.3331, 0.4993, 0.0543], ["Ga", 0.499, 0.8337, 0.0546], ["Ga", 0.5006, 0.3335, 0.055], ["Ga", 0.6662, 0.6672, 0.0541], ["Ga", 0.8348, 0.0005, 0.0544], ["Ga", 0.665, 0.1647, 0.0541], ["Ga", 0.8328, 0.4992, 0.0538], ["Ga", 0.9996, 0.834, 0.0539], ["Ga", 0.9997, 0.3338, 0.0548], ["N", 0.0, 0.5, 0.0679], ["N", 0.1667, 0.8333, 0.0679], ["N", 0.0, 0.0, 0.0679], ["N", 0.1667, 0.3333, 0.0679], ["N", 0.3333, 0.6667, 0.0679], ["N", 0.3333, 0.1667, 0.0679], ["N", 0.5, 0.5, 0.0679], ["N", 0.6667, 0.8333, 0.0679], ["N", 0.5, 0.0, 0.0679], ["N", 0.6667, 0.3333, 0.0679], ["N", 0.8333, 0.6667, 0.0679], ["N", 0.8333, 0.1667, 0.0679], ["Ga", 0.0, 0.5, 0.1089], ["Ga", 0.1667, 0.8333, 0.1089], ["Ga", 0.0, 0.0, 0.1089], ["Ga", 0.1667, 0.3333, 0.1089], ["Ga", 0.3333, 0.6667, 0.1089], ["Ga", 0.3333, 0.1667, 0.1089], ["Ga", 0.5, 0.5, 0.1089], ["Ga", 0.6667, 0.8333, 0.1089], ["Ga", 0.5, 0.0, 0.1089], ["Ga", 0.6667, 0.3333, 0.1089], ["Ga", 0.8333, 0.6667, 0.1089], ["Ga", 0.8333, 0.1667, 0.1089], ["N", 0.1667, 0.6667, 0.1224], ["N", 0.3333, 1.0, 0.1224], ["N", 0.1667, 0.1667, 0.1224], ["N", 0.3333, 0.5, 0.1224], ["N", 0.5, 0.8333, 0.1224], ["N", 0.5, 0.3333, 0.1224], ["N", 0.6667, 0.6667, 0.1224], ["N", 0.8333, 1.0, 0.1224], ["N", 0.6667, 0.1667, 0.1224], ["N", 0.8333, 0.5, 0.1224], ["N", 0.0, 0.8333, 0.1224], ["N", 1.0, 0.3333, 0.1224], ["Ga", 0.1667, 0.6667, 0.1634], ["Ga", 0.3333, 1.0, 0.1634], ["Ga", 0.1667, 0.1667, 0.1634], ["Ga", 0.3333, 0.5, 0.1634], ["Ga", 0.5, 0.8333, 0.1634], ["Ga", 0.5, 0.3333, 0.1634], ["Ga", 0.6667, 0.6667, 0.1634], ["Ga", 0.8333, 1.0, 0.1634], ["Ga", 0.6667, 0.1667, 0.1634], ["Ga", 0.8333, 0.5, 0.1634], ["Ga", 0.0, 0.8333, 0.1634], ["Ga", 1.0, 0.3333, 0.1634], ["N", 0.0, 0.5, 0.1768], ["N", 0.1667, 0.8333, 0.1768], ["N", 0.0, 0.0, 0.1768], ["N", 0.1667, 0.3333, 0.1768], ["N", 0.3333, 0.6667, 0.1768], ["N", 0.3333, 0.1667, 0.1768], ["N", 0.5, 0.5, 0.1768], ["N", 0.6667, 0.8333, 0.1768], ["N", 0.5, 0.0, 0.1768], ["N", 0.6667, 0.3333, 0.1768], ["N", 0.8333, 0.6667, 0.1768], ["N", 0.8333, 0.1667, 0.1768], ["Ga", 0.0, 0.5, 0.2179], ["Ga", 0.1667, 0.8333, 0.2179], ["Ga", 0.0, 0.0, 0.2179], ["Ga", 0.1667, 0.3333, 0.2179], ["Ga", 0.3333, 0.6667, 0.2179], ["Ga", 0.3333, 0.1667, 0.2179], ["Ga", 0.5, 0.5, 0.2179], ["Ga", 0.6667, 0.8333, 0.2179], ["Ga", 0.5, 0.0, 0.2179], ["Ga", 0.6667, 0.3333, 0.2179], ["Ga", 0.8333, 0.6667, 0.2179], ["Ga", 0.8333, 0.1667, 0.2179], ["N", 0.1667, 0.6667, 0.2313], ["N", 0.3333, 1.0, 0.2313], ["N", 0.1667, 0.1667, 0.2313], ["N", 0.3333, 0.5, 0.2313], ["N", 0.5, 0.8333, 0.2313], ["N", 0.5, 0.3333, 0.2313], ["N", 0.6667, 0.6667, 0.2313], ["N", 0.8333, 1.0, 0.2313], ["N", 0.6667, 0.1667, 0.2313], ["N", 0.8333, 0.5, 0.2313], ["N", 0.0, 0.8333, 0.2313], ["N", 1.0, 0.3333, 0.2313], ["H", 0.3333, 1.0, 0.2527], ["H", 0.1667, 0.1667, 0.2527], ["H", 0.3333, 0.5, 0.2527], ["H", 0.5, 0.8333, 0.2527], ["H", 0.6667, 0.6667, 0.2527], ["H", 0.6667, 0.1667, 0.2527], ["H", 0.8333, 0.5, 0.2527], ["H", 0.0, 0.8333, 0.2527], ["H", 1.0, 0.3333, 0.2527], ["O", 0.0722, 0.4912, 0.6251], ["O", 0.3519, 0.8768, 0.7504], ["O", 0.3638, 0.7717, 0.805], ["Si", 0.0599, 0.4894, 0.6589], ["O", 0.4622, 0.283, 0.918], ["O", 0.2297, 0.7351, 0.9266], ["Si", 0.6122, 0.4281, 0.6452], ["Si", 0.9932, 0.9884, 0.9257], ["O", 0.9251, 0.208, 0.7189], ["Si", 0.6502, 0.9322, 0.692], ["Si", 0.4807, 0.7334, 0.7948], ["O", 0.5392, 0.4632, 0.9609], ["La", 0.9735, 0.6346, 0.9207], ["La", 0.1087, 0.3368, 0.7462], ["O", 0.6406, 0.5435, 0.8316], ["O", 0.4463, 0.8524, 0.855], ["O", 0.6054, 0.7978, 0.8197], ["Si", 0.9159, 0.4207, 0.7968], ["Si", 0.9304, 0.5826, 0.7453], ["Si", 0.8684, 0.0039, 0.8734], ["O", 0.377, 0.6951, 0.7221], ["O", 0.2787, 0.9317, 0.8299], ["O", 0.5166, 0.1423, 0.7693], ["La", 0.6278, 0.4135, 0.8676], ["O", 0.9266, 0.9259, 0.8545], ["Si", 0.6419, 0.5486, 0.7457], ["O", 0.9801, 0.3028, 0.9179], ["O", 0.9833, 0.8163, 0.6681], ["O", 0.661, 0.8604, 0.6255], ["O", 0.5812, 0.1601, 0.896], ["O", 0.7331, 0.5457, 0.6664], ["Si", 0.4268, 0.1413, 0.8998], ["O", 0.9615, 0.3301, 0.6684], ["La", 0.1455, 0.9301, 0.8646], ["O", 0.5512, 0.0353, 0.8147], ["O", 0.2409, 0.0215, 0.7732], ["O", 0.758, 0.2861, 0.7968], ["O", 0.3865, 0.699, 0.6271], ["O", 0.5543, 0.8255, 0.7666], ["O", 0.1754, 0.8843, 0.6278], ["O", 0.9907, 0.5886, 0.6681], ["O", 0.1347, 0.3407, 0.9632], ["O", 0.7092, 0.9601, 0.8652], ["O", 0.9749, 0.9897, 0.9589], ["O", 0.5451, 0.4106, 0.7639], ["Si", 0.539, 0.7671, 0.9454], ["Si", 0.8491, 0.2287, 0.6921], ["La", 0.3139, 0.6418, 0.8907], ["O", 0.7599, 0.0743, 0.6767], ["O", 0.9768, 0.9454, 0.7827], ["O", 0.8149, 0.6537, 0.9612], ["Si", 0.5753, 0.8172, 0.8532], ["O", 0.3405, 0.1931, 0.9653], ["La", 0.8936, 0.8865, 0.7318], ["O", 0.7422, 0.2822, 0.6988], ["O", 0.1635, 0.8569, 0.9625], ["O", 0.3214, 0.9961, 0.9161], ["O", 0.7683, 0.5151, 0.7338], ["O", 0.4153, 0.5719, 0.7895], ["O", 0.2092, 0.0764, 0.6652], ["O", 0.7276, 0.6968, 0.7614], ["Si", 0.5172, 0.8516, 0.6362], ["Si", 0.6753, 0.587, 0.9416], ["O", 0.8933, 0.6576, 0.6229], ["O", 0.864, 0.5036, 0.8758], ["Si", 0.1262, 0.075, 0.7724], ["O", 0.7154, 0.5284, 0.9151], ["O", 0.55, 0.5257, 0.7174], ["O", 0.5462, 0.5118, 0.629], ["O", 0.0062, 0.994, 0.6267], ["La", 0.4228, 0.3801, 0.8044], ["O", 0.6184, 0.2795, 0.9619], ["Si", 0.312, 0.2418, 0.6565], ["O", 0.5211, 0.6766, 0.8702], ["Si", 0.4872, 0.2955, 0.9513], ["O", 0.9147, 0.5509, 0.7792], ["O", 0.0177, 0.8664, 0.9126], ["O", 0.44, 0.9583, 0.9604], ["Si", 0.5913, 0.186, 0.8011], ["O", 0.5357, 0.2625, 0.8214], ["O", 0.4847, 0.3037, 0.6647], ["La", 0.1838, 0.732, 0.7069], ["O", 0.3076, 0.2458, 0.6222], ["O", 0.0914, 0.1011, 0.7402], ["O", 0.031, 0.5314, 0.731], ["O", 0.9716, 0.7153, 0.8385], ["O", 0.3665, 0.082, 0.7229], ["Si", 0.0796, 0.2616, 0.8975], ["O", 0.8491, 0.1968, 0.9631], ["Si", 0.4704, 0.8366, 0.7401], ["Si", 0.9848, 0.5891, 0.8524], ["O", 0.9875, 0.4734, 0.9597], ["O", 0.2823, 0.3506, 0.6725], ["O", 0.1086, 0.145, 0.9133], ["O", 0.657, 0.8937, 0.9646], ["O", 0.2037, 0.5686, 0.6767], ["O", 0.2137, 0.4019, 0.8886], ["O", 0.9708, 0.479, 0.8283], ["Si", 0.9946, 0.3316, 0.9516], ["O", 0.9683, 0.1736, 0.8722], ["O", 0.5148, 0.8442, 0.6705], ["O", 0.704, 0.8275, 0.7004], ["O", 0.673, 0.3532, 0.6258], ["O", 0.5801, 0.9621, 0.7196], ["O", 0.3554, 0.1533, 0.8719], ["Si", 0.0936, 0.945, 0.646], ["O", 0.6153, 0.6857, 0.9332], ["O", 0.8514, 0.9709, 0.9082], ["O", 0.016, 0.3748, 0.7824], ["O", 0.5131, 0.838, 0.9183], ["O", 0.1235, 0.6687, 0.8726], ["O", 0.1927, 0.2277, 0.7866], ["La", 0.4357, 0.584, 0.6831], ["Si", 0.3662, 0.0327, 0.7543], ["Si", 0.2934, 0.8856, 0.942], ["O", 0.501, 0.9812, 0.6256], ["La", 0.5637, 0.2895, 0.7149], ["O", 0.0063, 0.7464, 0.7351], ["Si", 0.4034, 0.9045, 0.8256], ["La", 0.6829, 0.0706, 0.9239], ["O", 0.4029, 0.6598, 0.9632], ["Si", 0.8953, 0.652, 0.6562], ["La", 0.8173, 0.7487, 0.8119]]}, "definitions": "The barrier for holes is the channel's valence edge less the insulator's, and that for electrons is the insulator's conduction edge less the channel's. By our own rule, the glass's valence edge passes over one filled level for every 20 anions, which in oxides usually puts it 0.2 to 0.7 eV under the highest, and with nitrogen can put it further. Its conduction edge passes over up to as many empty levels that are spread over fewer than ten atoms.", "run_times": ["r²SCAN and HSE06 on the channel's crystal (4 atoms): 11 s on 16 vCPUs (Intel Xeon).", "melt, quench and vibrations of the glass with PET-MAD, 6 runs (114 atoms): 1,766 to 1,977 s each on 4 vCPUs (AMD EPYC).", "r²SCAN relaxation of the glass in the DFT code, 6 runs (114 atoms): 134 to 541 s each on 16 vCPUs (AMD EPYC, Intel Xeon).", "levels of the glass in the DFT code, once with HSE06 and twice with dielectric-dependent PBE0, 6 runs (114 atoms): 305 to 503 s each on 16 vCPUs (AMD EPYC, Intel Xeon).", "melt and quench of the insulator on the channel with PET-MAD, 10 runs (291 atoms): 707 to 1,749 s each on 16 vCPUs (AMD EPYC, Intel Xeon).", "r²SCAN relaxation of the stack in the DFT code, 10 runs (381 atoms): 440 to 831 s each on 16 vCPUs (AMD EPYC, Intel Xeon)."]}